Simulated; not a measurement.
{"formula": "Ba6CeO8", "space_group": "Fm-3m", "property": "spin–orbit splittings at the band edges", "method": {"name": "r²SCAN with spin–orbit coupling", "program": "dft", "known_error": "In our tests on 11 semiconductors with no atom heavier than tellurium, r²SCAN's split-off energies were typically 5% under the measured ones (in Carrier and Wei, arXiv:cond-mat/0403409), while its gaps are usually too narrow, and its spin splittings have had only one test against measurement (Sakano et al., arXiv:1205.3005)."}, "notes": ["The bands, and so the gap, were made self-consistent with spin–orbit coupling, with no atom moved.", "The crystal has an inversion, which with time reversal keeps every level twofold, so no band's spins are split.", "The remaining notes are on the crystal's structure and ground state.", "The gap in r²SCAN is typically 20 to 30% too narrow, by our tests."], "caution": "Some of these results are doubtful; see the notes after them.", "values": {"r²SCAN_gap_without_the_coupling_eV": 2.59, "r²SCAN_gap_with_the_coupling_eV": 2.5, "valence_top_at": "Γ", "conduction_bottom_at": "X", "valence_spin_splitting_meV": 0, "valence_spin_splitting_coefficient_α_eV_Å": 0, "conduction_spin_splitting_meV": 0, "conduction_spin_splitting_coefficient_α_eV_Å": 0}, "structure": {"cell": {"a": 10.917}, "sites": [["Ba", "24d", 0, 0.25, 0.25], ["Ce", "4a", 0, 0, 0], ["O", "8c", 0.25, 0.25, 0.25], ["O", "24e", 0.2093, 0, 0]], "relaxed_in": "r²SCAN", "starting_structure": "a calculated one from the Alexandria database"}, "ground_state": {"method": "r²SCAN", "program": "dft", "energy_above_hull_meV_per_atom": 21, "magnetic_order": "none"}, "notes_on_the_results": {"notes": ["Without the coupling, the valence edge at Γ is a threefold level. With it, the second pair of levels there lies 25 meV lower than the first, and the third 25 meV lower. The closest fit to one threefold level has a split-off energy of 25 meV, with the reverse of the coupling's sign in p orbitals. That doesn't count as a value, since without the coupling another level lies only 202 meV beyond it, and may be among those pairs.", "Without the coupling, the conduction edge isn't a threefold level that lies clear of the other bands, so it gets no split-off energy."]}, "run_times": {"this_property": ["r²SCAN+SOC single point with band energies (15 atoms, 3×3×3 k-mesh, with a search for the band edges over many further k-points): 9 s on 16 vCPUs (AMD EPYC)."]}}